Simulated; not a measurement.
{"formula": "SrMgAu2Zn", "space_group": "I-4m2", "property": "plasma frequency and Fermi velocity", "method": {"name": "r²SCAN", "program": "The DFT code and BoltzTraP2 26.3.1", "known_error": "In our tests on 28 metals, its plasma frequencies missed the measured ones by 13% in the median and were mostly too high, most of all in the magnets Fe and FeSn, at 1.7 and 2.6 times the measured."}, "notes": ["BoltzTraP2 interpolated the bands from 180 irreducible k-points. The sums over the Fermi surface are at 300 K, without spin–orbit coupling. The plasma frequency is Drude's, unscreened. All electrons are taken to have one mean free path λ, which isn't calculated. Correlations that make electrons heavier are left out."], "structure": {"cell": {"a": 4.258, "c": 12.293}, "sites": [["Sr", "2a", 0, 0, 0], ["Mg", "2c", 0, 0.5, 0.25], ["Au", "4e", 0, 0, 0.3843], ["Zn", "2d", 0, 0.5, 0.75]], "relaxed_in": "r²SCAN", "starting_structure": "a calculated one from the Open Quantum Materials Database"}, "values": {"plasma_frequency_eV": 5.27, "rms_fermi_velocity_1e5_m_per_s": 7.23, "resistivity_times_mean_free_path_1e-16_ohm_m2": 14.1, "lowest_plasma_frequency_eV": 4.75, "highest_plasma_frequency_eV": 5.52, "resistivity_times_mean_free_path_along_best_axis_1e-16_ohm_m2": 12.3, "resistivity_times_mean_free_path_along_worst_axis_1e-16_ohm_m2": 19.9}, "ground_state": {"method": "r²SCAN", "program": "dft", "energy_above_hull_meV_per_atom": 8, "magnetic_order": "none"}, "notes_on_the_results": {"notes": ["The plasma frequency is 5.52 eV in the ab plane and 4.75 along c, with a root mean square of 5.27. On their own k-mesh, these sums have 0.45 states per eV and atom at the Fermi level.", "The resistivity times λ is 12.3 × 10⁻¹⁶ Ω m² in the ab plane and 19.9 along c, with a harmonic mean of 14.1."]}, "run_times": {"this_property": ["r²SCAN single point with band energies, 3 runs (5 atoms, 400 k-points): from 18 s (bands at 87 k-points) to 24 s (bands at 320 k-points) on 4 vCPUs (AMD EPYC), summing to 66 s.", "BoltzTraP2, band interpolation and Boltzmann transport, 2 runs (5 atoms, 5 bands): 12 s (180 irreducible k-points) and 15 s (87 irreducible k-points) on 4 vCPUs (Intel Xeon).", "Together these used 6.2 vCPU-minutes."]}}